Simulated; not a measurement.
{"formula": "KNaPuCl6", "space_group": "P-31c", "property": "relaxed structure and formation energy", "method": {"name": "r²SCAN+U (U = 1 eV on Pu)", "program": "dft", "known_error": "On 18 oxides and halides of Np and Pu in our tests, each left out of the fit of its elements' energies, it missed measured formation enthalpies by 0.04 eV per atom on average, but, partly against estimated enthalpies, it put some halides 0.05 to 0.27 too low."}, "notes": ["A learned potential took the relaxation's first steps, and DFT finished it. No distortion of lower symmetry was looked for, except any that an order of spins or orbitals brings, so the crystal may be unstable against one.", "The values with spin–orbit coupling rest on a further run, with no atom moved and the spins started along c. All the others leave it out.", "The hull is built from a list of measured and predicted phases of these elements, in the same method. Most of those were relaxed by a learned potential and then loosely by DFT, which in a few left the potential's cell as it was.", "The energies of the metals with a U, and of O₂, F₂ and Cl₂, each have a shift that is fitted to measured formation enthalpies.", "The density takes Pu's mass number as 244.", "The formation energy is relative to bcc K, bcc Na, Pu's fitted energy and Cl₂'s fitted energy.", "Our list of phases has no other structure of this formula, so none was compared.", "The moments on plutonium are the spins alone, without the orbital moment, which opposes the spin and is usually as large or larger. The real moments on plutonium, and their order, may be quite different, or they may vanish.", "Plutonium has no stable isotope, so this crystal is radioactive.", "The formation energy isn't corrected for spin–orbit coupling.", "In our tests on NpO₂ and PuO₂, the gap in r²SCAN+U was 0.9 to 1.4 eV too narrow (against the measured gaps in McCleskey et al., J. Appl. Phys. 113, 013515, 2013).", "r²SCAN+U can choose the wrong magnetic order, or give one to a crystal that really has none."], "caution": "Some of these results are doubtful; see the notes after them.", "values": {"formation_energy_eV_per_atom": -2.129, "energy_above_hull_meV_per_atom": 1, "band_gap_eV": 1.69, "gap_is_direct": false, "least_direct_gap_eV": 1.72, "density_g_per_cm3": 3.01, "volume_Å3_per_atom": 31.8, "magnetic_order": "ferromagnetic", "kind_of_order_is_decided_in_this_method": false, "net_moment_μB_per_formula_unit": 4.0, "band_gap_with_spin_orbit_eV": 1.64, "dimensions_of_bonding": 3, "is_polar": false, "nearest_neighbours_Å": {"Pu–Cl": 2.61, "Na–Cl": 2.8, "K–Cl": 3.15}, "neighbours": {"K": "6 Cl at 3.15 Å [KCl₆ octahedron]", "Na": "6 Cl at 2.80 Å [NaCl₆ octahedron, angles 78 to 95°]", "Pu": "6 Cl at 2.61 Å [PuCl₆ octahedron, angles 85 to 93°]", "Cl": "1 Pu at 2.61 Å, 1 Na at 2.80 Å and 1 K at 3.15 Å"}, "lowest_mixture_of_other_formulas": [{"formula": "K2PuCl6", "space_group": "P2_1/c", "share_of_atoms": 0.5, "formation_energy_eV_per_atom": -2.185, "structure_is_from": "Alexandria"}, {"formula": "Na2PuCl6", "space_group": "P4_2/mnm", "share_of_atoms": 0.5, "formation_energy_eV_per_atom": -2.075, "structure_is_from": "OQMD"}], "energy_above_that_mixture_meV_per_atom": 1}, "structure": {"cell": {"a": 7.086, "c": 13.162}, "sites": [["K", "2b", 0, 0, 0], ["Na", "2c", "1/3", "2/3", 0.25], ["Pu", "2d", "2/3", "1/3", 0.25], ["Cl", "12i", 0.02, 0.3729, 0.6378]], "relaxed_in": "r²SCAN+U (U = 1 eV on Pu)", "before_relaxation": {"source": "a calculated one from the Alexandria database", "space_group": "P-31c", "cell": {"a": 7.141, "c": 13.552}, "sites": [["K", "2b", 0, 0, 0], ["Na", "2c", "1/3", "2/3", 0.25], ["Pu", "2d", "2/3", "1/3", 0.25], ["Cl", "12i", 0.0258, 0.3761, 0.6397]]}}, "notes_on_the_results": {"notes": ["Through its 6 Cl, Na shares edges with 3 Pu. Through its 6 Cl, Pu shares edges with 3 Na. That count leaves out K.", "The magnetic order is undecided, since the lowest states are too close to rank with confidence. The spins lie 7.0 Å or more apart and hardly couple, so they would be paramagnetic at all but the lowest temperatures.", "An order of the f orbitals strains the crystal by up to 0.7% and shifts atoms by up to 0.07 Å, which is averaged out in the structure that is given.", "Occupations of the f shells' natural orbitals, out of 1 for each spin, with U = 1 eV on Pu: Pu, majority 0.99 × 4, 0.19, 0.18, 0.08 and minority 0.12, 0.11, 0.09, 0.04 × 2, 0.03, 0.00. These 5f orbitals are found without spin–orbit coupling, which would mix them, so the real states are combinations of them.", "The electrons with a U may settle in several states, and this is the lowest that a search found in this cell. The orbitals with a U have less symmetry than the starting structure, and the atoms were free to follow.", "The band gap is indirect, from Γ to M. Both edges of the gap belong to the majority spin. The least direct gap within one spin lies at Γ."]}, "run_times": {"relaxation_and_ground_state": ["The learned potential PET-OMat, first guess at the structure, which DFT may not use (18 atoms): 15 s on 4 vCPUs (AMD EPYC).", "r²SCAN+U single point, 11 runs (18 atoms, spin-polarised): from 68 s (12 k-points, light settings) to 12 min (16 k-points) on 4 vCPUs (Intel Xeon), summing to 30 min.", "r²SCAN+U single point, 9 runs (spin-polarised): from 16 s (36 atoms, 9 k-points, light settings) to 12 min (72 atoms, 20 k-points) on 16 vCPUs, summing to 18 min.", "r²SCAN+U search for the lowest filling of the orbitals, 3 runs (18 atoms, spin-polarised, light settings): from 44 s (4 k-points) to 14 min (2×2×2 k-mesh) on 4 vCPUs (Intel Xeon), summing to 19 min.", "r²SCAN+U relaxation, 6 runs (18 atoms, spin-polarised): from 4.3 min (16 k-points, 7 steps) to 17 min (80 k-points, 2 steps) on 16 vCPUs (Intel Xeon), summing to 45 min.", "r²SCAN+U single point with band energies, 3 runs (18 atoms, spin-polarised): from 95 s (12 k-points, bands at 15 k-points) to 3.5 min (80 k-points, bands at 44 k-points) on 16 vCPUs (Intel Xeon), summing to 7.5 min.", "r²SCAN+U+SOC single point with band energies (18 atoms, 12 k-points, bands at 15 k-points): 3.1 min on 16 vCPUs (Intel Xeon).", "Together these used 23 vCPU-hours."]}}